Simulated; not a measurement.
{"formula": "MgNbIrCu", "space_group": "F-43m", "property": "plasma frequency and Fermi velocity", "method": {"name": "r²SCAN", "program": "The DFT code and BoltzTraP2 26.3.1", "known_error": "In our tests on 28 metals, its plasma frequencies missed the measured ones by 13% in the median and were mostly too high, most of all in the magnets Fe and FeSn, at 1.7 and 2.6 times the measured."}, "notes": ["BoltzTraP2 interpolated the bands from 120 irreducible k-points. The sums over the Fermi surface are at 300 K, without spin–orbit coupling. The plasma frequency is Drude's, unscreened. All electrons are taken to have one mean free path λ, which isn't calculated. Correlations that make electrons heavier are left out.", "These are the figures of the magnetic order that is given, and can change much with that order."], "caution": "The crystal's structure or ground state is in some doubt; see the notes after the results.", "values": {"plasma_frequency_eV": 3.16, "rms_fermi_velocity_1e5_m_per_s": 2.05, "resistivity_times_mean_free_path_1e-16_ohm_m2": 11.8, "spin_polarisation_of_current_percent": -12}, "structure": {"cell": {"a": 6.244}, "sites": [["Mg", "4a", 0, 0, 0], ["Nb", "4b", 0.5, 0.5, 0.5], ["Ir", "4c", 0.25, 0.25, 0.25], ["Cu", "4d", 0.75, 0.75, 0.75]], "relaxed_in": "r²SCAN", "starting_structure": "a calculated one from the Alexandria database"}, "ground_state": {"method": "r²SCAN", "program": "dft", "energy_above_hull_meV_per_atom": 102, "magnetic_order": "ferromagnetic", "kind_of_order_is_decided_in_this_method": false}, "notes_on_the_results": {"notes": ["The mean plasma frequency is 2.09 eV for the majority spin and 2.37 eV for the minority spin, which add in squares. In these sums the two spins have 0.80 and 0.58 states per eV and atom, with root-mean-square velocities of 1.78 and 2.38 × 10⁵ m/s. With one relaxation time, the current's spin polarisation is 12%, in favour of the minority spin.", "The remaining notes are on the crystal's structure and ground state.", "The magnetic order is undecided, since the lowest states are too close to rank with confidence. DFT often gives a metal weak moments that the real one lacks, so this one's may not be real.", "The moments vanish in a run with spin–orbit coupling, so the magnetic order that is given may exist only without it."]}, "run_times": {"this_property": ["r²SCAN single point with band energies, 3 runs (4 atoms, 15×15×15 k-mesh, spin-polarised): from 35 s (bands at 56 k-points) to 39 s (bands at 320 k-points) on 4 vCPUs, summing to 1.9 min.", "BoltzTraP2, band interpolation and Boltzmann transport, 2 runs (4 atoms, 6 bands): 7 s (120 irreducible k-points) and 8 s (56 irreducible k-points) on 4 vCPUs (Intel Xeon).", "Together these used 8.4 vCPU-minutes."]}}